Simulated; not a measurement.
{"formula": "CsNaNbBr6", "space_group": "P-31c", "property": "band gap", "method": {"name": "HSE06, without phonons or spin–orbit coupling", "program": "dft", "known_error": "In our one test on a magnet of a 4d or 5d metal HSE06's gap was about 2 eV wider than the measured one, and in 44 magnetic insulators of 3d metals it missed by 0.7 eV on average."}, "notes": ["An atomic sphere holds only a third to three quarters of a 4d or 5d ion's spin.", "The remaining notes are on the crystal's structure and ground state.", "r²SCAN+rVV10 can choose the wrong magnetic order, or give one to a crystal that really has none."], "caution": "The crystal's structure or ground state is in some doubt; see the notes after the results.", "structure": {"cell": {"a": 7.141, "c": 15.787}, "sites": [["Cs", "2b", 0, 0, 0], ["Na", "2c", "1/3", "2/3", 0.25], ["Nb", "2d", "2/3", "1/3", 0.25], ["Br", "12i", 0.0337, 0.3796, 0.6542]], "relaxed_in": "r²SCAN+rVV10", "starting_structure": "a calculated one from the Alexandria database"}, "values": {"band_gap_eV": 1.45, "gap_type": "direct", "valence_top_at": "M", "conduction_bottom_at": "M", "least_direct_gap_eV": 1.45, "sizes_of_the_largest_moments_within_atomic_spheres_μB": {"Nb": 0.7}}, "ground_state": {"method": "r²SCAN+rVV10", "program": "dft", "energy_above_hull_meV_per_atom": 89, "band_gap_eV": 0.38, "magnetic_order": "ferromagnetic", "kind_of_order_is_decided_in_this_method": false}, "notes_on_the_results": {"notes": ["Both edges belong to the majority spin.", "The remaining notes are on the crystal's structure and ground state.", "The magnetic order is undecided, since the lowest states are too close to rank with confidence.", "The gap depends on the order: in r²SCAN+rVV10 and on the same k-points, another state, with opposed spins and no net moment, has a gap that is 0.05 eV wider.", "A distortion to a lower symmetry strains the crystal by up to 0.4% and shifts atoms by up to 0.04 Å, which is averaged out in the structure that is given."]}, "run_times": {"this_property": ["HSE06 single point with band energies (18 atoms, 12 k-points, bands at 3 k-points, spin-polarised): 21 s on 32 vCPUs (AMD EPYC)."]}}